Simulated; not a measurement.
{"material": "amorphous SnTiO₄ on 4H-SiC", "family": "amorphous insulators on GaN and silicon carbide", "design": {"channel": "4H-SiC", "host": "Ti", "guest": "Sn", "share": 0.5, "nitrogen": 0}, "what": "one periodic stack of amorphous SnTiO₄ and 4H-SiC(0001), with two interfaces", "formula": "Sn17Ti17C120H24O80Si120", "method": "Quenched from the melt with the learned potential PET-MAD, and partly relaxed in r²SCAN with the channel's inner planes held. The barriers use this stack's line-up, HSE06 edges for the channel, and dielectric-dependent PBE0 edges for the vibrating glass. The channel is two mirrored halves, whose backs are capped with hydrogen and face each other across a gap.", "check_against_measurements": {"summary": "Barriers for holes were compared with 18 photoemission values from three groups, mostly of simple oxides on GaN. A change of insulator within one group's values was 0.63 eV off, against 1.03 eV for predicting no change, but among the metal oxides alone it was hardly better than predicting no change. Barriers for electrons failed the same check (1.6 eV off, no better than no change), and oxynitrides, the interface's own dipole and the other properties are unchecked.", "properties": {"barrier for holes": {"bar": "missed, with an error in a change of 0.63 eV, where 0.5 was allowed and predicting no change gives 1.03", "least_change_taken_as_resolved": "0.65 eV"}}, "failed": {"barrier for electrons": "an error in a change of 1.63 eV, against a bar of 0.50 and 1.60 for predicting no change"}}, "known_limit": "Against 12 measured cases on GaN and SiC, ten of this method's conduction edges were within about 0.8 eV, as often high as low. MgO's was about 3 eV too low, and that of an oxide of Al and Ti 1.5 eV too high. So a change in the barrier for electrons between insulators was no better than predicting none.", "caveats": ["By our own rule, a cell is partly crystallised if its cations' strongest Bragg peak is over half a perfect crystal's. Glassy ones have 0.15 to 0.4 of it, and some lie between.", "The hybrid's gaps of these glasses can miss those of real films by about 2 eV either way. Silica's is 9.9 eV against a measured 8.9 (Afanas'ev and Stesmans, 2000), and MgO's barriers on GaN are 2.3 eV for holes and 0.1 for electrons, against a measured 1.2 and 2.8 (Supardan and colleagues, 2019)."], "quench_ps": 13.8, "partly_crystallised": false, "strongest_bragg_peak_of_the_cations": 0.25, "barriers_ev": {"electrons": -0.245, "holes": 1.589}, "r2scan_gap_at_one_k_point_ev": 0.012, "largest_force_left_ev_angstrom": 0.649, "structure_from_learned_potential": {"lattice_angstrom": [[9.228, 5.328, 0.0], [-9.228, 5.328, 0.0], [0.0, 0.0, 45.633]], "sites_fractional": [["Si", 0.9991, 0.499, 0.602], ["Si", 0.1674, 0.8366, 0.6007], ["Si", 0.0002, 0.0008, 0.5993], ["Si", 0.1679, 0.3354, 0.5998], ["Si", 0.3316, 0.6693, 0.6022], ["Si", 0.3325, 0.1679, 0.6008], ["Si", 0.4981, 0.5005, 0.6017], ["Si", 0.6677, 0.8381, 0.6004], ["Si", 0.5008, 0.0025, 0.6009], ["Si", 0.6675, 0.3385, 0.6021], ["Si", 0.8317, 0.6685, 0.6004], ["Si", 0.8337, 0.1692, 0.601], ["C", 0.165, 0.6673, 0.5875], ["C", 0.3344, 0.0027, 0.5865], ["C", 0.1666, 0.1674, 0.5861], ["C", 0.3348, 0.5036, 0.587], ["C", 0.4996, 0.8343, 0.587], ["C", 0.5, 0.3353, 0.5874], ["C", 0.6641, 0.6678, 0.5871], ["C", 0.8341, 0.0031, 0.5862], ["C", 0.6678, 0.1716, 0.5872], ["C", 0.8337, 0.5024, 0.5872], ["C", 0.9987, 0.8333, 0.5862], ["C", 0.0003, 0.3343, 0.5867], ["Si", 0.1662, 0.6665, 0.5461], ["Si", 0.3337, 0.0006, 0.5456], ["Si", 0.1666, 0.1667, 0.5453], ["Si", 0.334, 0.5012, 0.5458], ["Si", 0.4996, 0.8331, 0.5458], ["Si", 0.5002, 0.3335, 0.5459], ["Si", 0.6656, 0.6666, 0.5457], ["Si", 0.8334, 0.0008, 0.5453], ["Si", 0.6667, 0.1679, 0.5459], ["Si", 0.8336, 0.5004, 0.5459], ["Si", 0.9997, 0.8328, 0.5453], ["Si", 0.9998, 0.3334, 0.5457], ["C", 0.1667, 0.5, 0.5317], ["C", 0.3333, 0.8333, 0.5317], ["C", 0.1667, 1.0, 0.5317], ["C", 0.3333, 0.3333, 0.5317], ["C", 0.5, 0.6667, 0.5317], ["C", 0.5, 0.1667, 0.5317], ["C", 0.6667, 0.5, 0.5317], ["C", 0.8333, 0.8333, 0.5317], ["C", 0.6667, 1.0, 0.5317], ["C", 0.8333, 0.3333, 0.5317], ["C", 0.0, 0.6667, 0.5317], ["C", 0.0, 0.1667, 0.5317], ["Si", 0.1667, 0.5, 0.4902], ["Si", 0.3333, 0.8333, 0.4902], ["Si", 0.1667, 1.0, 0.4902], ["Si", 0.3333, 0.3333, 0.4902], ["Si", 0.5, 0.6667, 0.4902], ["Si", 0.5, 0.1667, 0.4902], ["Si", 0.6667, 0.5, 0.4902], ["Si", 0.8333, 0.8333, 0.4902], ["Si", 0.6667, 1.0, 0.4902], ["Si", 0.8333, 0.3333, 0.4902], ["Si", 0.0, 0.6667, 0.4902], ["Si", 0.0, 0.1667, 0.4902], ["C", 0.1667, 0.6667, 0.4764], ["C", 0.3333, 0.0, 0.4764], ["C", 0.1667, 0.1667, 0.4764], ["C", 0.3333, 0.5, 0.4764], ["C", 0.5, 0.8333, 0.4764], ["C", 0.5, 0.3333, 0.4764], ["C", 0.6667, 0.6667, 0.4764], ["C", 0.8333, 0.0, 0.4764], ["C", 0.6667, 0.1667, 0.4764], ["C", 0.8333, 0.5, 0.4764], ["C", 0.0, 0.8333, 0.4764], ["C", 0.0, 0.3333, 0.4764], ["Si", 0.1667, 0.6667, 0.435], ["Si", 0.3333, 0.0, 0.435], ["Si", 0.1667, 0.1667, 0.435], ["Si", 0.3333, 0.5, 0.435], ["Si", 0.5, 0.8333, 0.435], ["Si", 0.5, 0.3333, 0.435], ["Si", 0.6667, 0.6667, 0.435], ["Si", 0.8333, 0.0, 0.435], ["Si", 0.6667, 0.1667, 0.435], ["Si", 0.8333, 0.5, 0.435], ["Si", 0.0, 0.8333, 0.435], ["Si", 0.0, 0.3333, 0.435], ["C", 1.0, 0.5, 0.4213], ["C", 0.1667, 0.8333, 0.4213], ["C", 0.0, 0.0, 0.4213], ["C", 0.1667, 0.3333, 0.4213], ["C", 0.3333, 0.6667, 0.4213], ["C", 0.3333, 0.1667, 0.4213], ["C", 0.5, 0.5, 0.4213], ["C", 0.6667, 0.8333, 0.4213], ["C", 0.5, 1.0, 0.4213], ["C", 0.6667, 0.3333, 0.4213], ["C", 0.8333, 0.6667, 0.4213], ["C", 0.8333, 0.1667, 0.4213], ["Si", 1.0, 0.5, 0.3798], ["Si", 0.1667, 0.8333, 0.3798], ["Si", 0.0, 0.0, 0.3798], ["Si", 0.1667, 0.3333, 0.3798], ["Si", 0.3333, 0.6667, 0.3798], ["Si", 0.3333, 0.1667, 0.3798], ["Si", 0.5, 0.5, 0.3798], ["Si", 0.6667, 0.8333, 0.3798], ["Si", 0.5, 1.0, 0.3798], ["Si", 0.6667, 0.3333, 0.3798], ["Si", 0.8333, 0.6667, 0.3798], ["Si", 0.8333, 0.1667, 0.3798], ["C", 0.1667, 0.6667, 0.366], ["C", 0.3333, 0.0, 0.366], ["C", 0.1667, 0.1667, 0.366], ["C", 0.3333, 0.5, 0.366], ["C", 0.5, 0.8333, 0.366], ["C", 0.5, 0.3333, 0.366], ["C", 0.6667, 0.6667, 0.366], ["C", 0.8333, 0.0, 0.366], ["C", 0.6667, 0.1667, 0.366], ["C", 0.8333, 0.5, 0.366], ["C", 0.0, 0.8333, 0.366], ["C", 0.0, 0.3333, 0.366], ["H", 0.1667, 0.6667, 0.3426], ["H", 0.3333, 0.0, 0.3426], ["H", 0.1667, 0.1667, 0.3426], ["H", 0.3333, 0.5, 0.3426], ["H", 0.5, 0.8333, 0.3426], ["H", 0.5, 0.3333, 0.3426], ["H", 0.6667, 0.6667, 0.3426], ["H", 0.8333, 0.0, 0.3426], ["H", 0.6667, 0.1667, 0.3426], ["H", 0.8333, 0.5, 0.3426], ["H", 0.0, 0.8333, 0.3426], ["H", 0.0, 0.3333, 0.3426], ["Si", 0.9992, 0.5066, 0.9992], ["Si", 0.167, 0.837, 0.9999], ["Si", 0.0006, 0.0033, 0.0007], ["Si", 0.1689, 0.3393, 0.9983], ["Si", 0.331, 0.6706, 0.0007], ["Si", 0.3322, 0.1645, 0.9978], ["Si", 0.4952, 0.5037, 0.9981], ["Si", 0.6699, 0.8358, 0.001], ["Si", 0.5015, 0.9975, 0.9975], ["Si", 0.6667, 0.3384, 0.9984], ["Si", 0.8306, 0.6664, 0.0015], ["Si", 0.8367, 0.1727, 0.9987], ["C", 0.1653, 0.6703, 0.0144], ["C", 0.3364, 0.001, 0.0131], ["C", 0.1684, 0.1705, 0.013], ["C", 0.332, 0.5038, 0.0141], ["C", 0.5018, 0.835, 0.0138], ["C", 0.4977, 0.3352, 0.012], ["C", 0.6647, 0.667, 0.0142], ["C", 0.8344, 0.005, 0.0142], ["C", 0.6661, 0.1688, 0.0119], ["C", 0.8319, 0.5011, 0.0144], ["C", 0.999, 0.8346, 0.0142], ["C", 0.0015, 0.3389, 0.0129], ["Si", 0.1661, 0.6671, 0.0551], ["Si", 0.3343, 0.0003, 0.0544], ["Si", 0.1675, 0.1678, 0.0544], ["Si", 0.333, 0.5004, 0.0549], ["Si", 0.5002, 0.8338, 0.0549], ["Si", 0.4993, 0.3335, 0.054], ["Si", 0.6658, 0.6662, 0.0552], ["Si", 0.8336, 0.0013, 0.0551], ["Si", 0.6662, 0.167, 0.054], ["Si", 0.8331, 0.4998, 0.0551], ["Si", 0.0, 0.8334, 0.0552], ["Si", 0.0005, 0.3345, 0.0544], ["C", 0.1667, 0.5, 0.0689], ["C", 0.3333, 0.8333, 0.0689], ["C", 0.1667, 1.0, 0.0689], ["C", 0.3333, 0.3333, 0.0689], ["C", 0.5, 0.6667, 0.0689], ["C", 0.5, 0.1667, 0.0689], ["C", 0.6667, 0.5, 0.0689], ["C", 0.8333, 0.8333, 0.0689], ["C", 0.6667, 1.0, 0.0689], ["C", 0.8333, 0.3333, 0.0689], ["C", 0.0, 0.6667, 0.0689], ["C", 0.0, 0.1667, 0.0689], ["Si", 0.1667, 0.5, 0.1104], ["Si", 0.3333, 0.8333, 0.1104], ["Si", 0.1667, 1.0, 0.1104], ["Si", 0.3333, 0.3333, 0.1104], ["Si", 0.5, 0.6667, 0.1104], ["Si", 0.5, 0.1667, 0.1104], ["Si", 0.6667, 0.5, 0.1104], ["Si", 0.8333, 0.8333, 0.1104], ["Si", 0.6667, 1.0, 0.1104], ["Si", 0.8333, 0.3333, 0.1104], ["Si", 0.0, 0.6667, 0.1104], ["Si", 0.0, 0.1667, 0.1104], ["C", 0.1667, 0.6667, 0.1242], ["C", 0.3333, 0.0, 0.1242], ["C", 0.1667, 0.1667, 0.1242], ["C", 0.3333, 0.5, 0.1242], ["C", 0.5, 0.8333, 0.1242], ["C", 0.5, 0.3333, 0.1242], ["C", 0.6667, 0.6667, 0.1242], ["C", 0.8333, 0.0, 0.1242], ["C", 0.6667, 0.1667, 0.1242], ["C", 0.8333, 0.5, 0.1242], ["C", 0.0, 0.8333, 0.1242], ["C", 0.0, 0.3333, 0.1242], ["Si", 0.1667, 0.6667, 0.1655], ["Si", 0.3333, 0.0, 0.1655], ["Si", 0.1667, 0.1667, 0.1655], ["Si", 0.3333, 0.5, 0.1655], ["Si", 0.5, 0.8333, 0.1655], ["Si", 0.5, 0.3333, 0.1655], ["Si", 0.6667, 0.6667, 0.1655], ["Si", 0.8333, 0.0, 0.1655], ["Si", 0.6667, 0.1667, 0.1655], ["Si", 0.8333, 0.5, 0.1655], ["Si", 0.0, 0.8333, 0.1655], ["Si", 0.0, 0.3333, 0.1655], ["C", 1.0, 0.5, 0.1792], ["C", 0.1667, 0.8333, 0.1792], ["C", 0.0, 0.0, 0.1792], ["C", 0.1667, 0.3333, 0.1792], ["C", 0.3333, 0.6667, 0.1792], ["C", 0.3333, 0.1667, 0.1792], ["C", 0.5, 0.5, 0.1792], ["C", 0.6667, 0.8333, 0.1792], ["C", 0.5, 1.0, 0.1792], ["C", 0.6667, 0.3333, 0.1792], ["C", 0.8333, 0.6667, 0.1792], ["C", 0.8333, 0.1667, 0.1792], ["Si", 1.0, 0.5, 0.2207], ["Si", 0.1667, 0.8333, 0.2207], ["Si", 0.0, 0.0, 0.2207], ["Si", 0.1667, 0.3333, 0.2207], ["Si", 0.3333, 0.6667, 0.2207], ["Si", 0.3333, 0.1667, 0.2207], ["Si", 0.5, 0.5, 0.2207], ["Si", 0.6667, 0.8333, 0.2207], ["Si", 0.5, 1.0, 0.2207], ["Si", 0.6667, 0.3333, 0.2207], ["Si", 0.8333, 0.6667, 0.2207], ["Si", 0.8333, 0.1667, 0.2207], ["C", 0.1667, 0.6667, 0.2345], ["C", 0.3333, 0.0, 0.2345], ["C", 0.1667, 0.1667, 0.2345], ["C", 0.3333, 0.5, 0.2345], ["C", 0.5, 0.8333, 0.2345], ["C", 0.5, 0.3333, 0.2345], ["C", 0.6667, 0.6667, 0.2345], ["C", 0.8333, 0.0, 0.2345], ["C", 0.6667, 0.1667, 0.2345], ["C", 0.8333, 0.5, 0.2345], ["C", 0.0, 0.8333, 0.2345], ["C", 0.0, 0.3333, 0.2345], ["H", 0.1667, 0.6667, 0.258], ["H", 0.3333, 0.0, 0.258], ["H", 0.1667, 0.1667, 0.258], ["H", 0.3333, 0.5, 0.258], ["H", 0.5, 0.8333, 0.258], ["H", 0.5, 0.3333, 0.258], ["H", 0.6667, 0.6667, 0.258], ["H", 0.8333, 0.0, 0.258], ["H", 0.6667, 0.1667, 0.258], ["H", 0.8333, 0.5, 0.258], ["H", 0.0, 0.8333, 0.258], ["H", 0.0, 0.3333, 0.258], ["O", 0.6265, 0.8333, 0.7498], ["Ti", 0.8188, 0.9117, 0.872], ["O", 0.3516, 0.4352, 0.8989], ["O", 0.301, 0.5, 0.6854], ["Ti", 0.5496, 0.5734, 0.8878], ["O", 0.3052, 0.155, 0.9025], ["O", 0.4827, 0.5153, 0.9631], ["Sn", 0.1932, 0.003, 0.6634], ["O", 0.6895, 0.8586, 0.636], ["O", 0.9983, 0.9865, 0.6351], ["O", 0.8482, 0.8766, 0.8253], ["O", 0.4948, 0.8256, 0.6844], ["Sn", 0.3058, 0.9561, 0.8171], ["O", 0.1786, 0.5614, 0.9179], ["Ti", 0.7878, 0.4925, 0.9333], ["O", 0.8441, 0.6956, 0.7359], ["O", 0.4486, 0.1735, 0.8172], ["Sn", 0.185, 0.2337, 0.8865], ["O", 0.1705, 0.7302, 0.8041], ["O", 0.9928, 0.4844, 0.6371], ["O", 0.009, 0.0666, 0.8664], ["O", 0.8485, 0.1834, 0.9633], ["Ti", 0.5628, 0.9615, 0.7649], ["Ti", 0.8651, 0.2298, 0.9238], ["O", 0.6697, 0.5463, 0.9113], ["O", 0.8824, 0.7603, 0.8706], ["O", 0.9843, 0.3798, 0.817], ["Sn", 0.7578, 0.8095, 0.7235], ["O", 0.6782, 0.3583, 0.638], ["O", 0.4664, 0.3694, 0.6911], ["O", 0.1473, 0.6834, 0.6871], ["Sn", 0.0105, 0.5682, 0.8257], ["O", 0.6933, 0.0716, 0.7941], ["O", 0.3451, 0.1615, 0.7466], ["O", 0.1549, 0.9362, 0.848], ["O", 0.8334, 0.5047, 0.6879], ["Ti", 0.49, 0.6336, 0.7745], ["O", 0.07, 0.6501, 0.8651], ["O", 0.4264, 0.9199, 0.8447], ["O", 0.1649, 0.1715, 0.6805], ["O", 0.1711, 0.8489, 0.6356], ["Sn", 0.8894, 0.831, 0.939], ["O", 0.9997, 0.9981, 0.9655], ["O", 0.616, 0.6245, 0.8021], ["O", 0.1433, 0.9112, 0.7362], ["O", 0.0582, 0.6099, 0.7473], ["O", 0.5556, 0.4761, 0.8529], ["Sn", 0.4289, 0.3422, 0.8209], ["Sn", 0.3977, 0.364, 0.736], ["O", 0.3376, 0.8083, 0.7309], ["Sn", 0.6001, 0.9304, 0.8294], ["O", 0.8285, 0.1684, 0.6367], ["Sn", 0.8621, 0.3465, 0.6675], ["Ti", 0.026, 0.1662, 0.7063], ["O", 0.1853, 0.3434, 0.6348], ["O", 0.4935, 0.4872, 0.6382], ["O", 0.1776, 0.3526, 0.963], ["O", 0.7001, 0.6927, 0.6838], ["Ti", 0.3123, 0.6833, 0.6781], ["O", 0.5045, 0.9793, 0.9619], ["Sn", 0.6472, 0.0013, 0.6649], ["Sn", 0.657, 0.4954, 0.6683], ["O", 0.5296, 0.5744, 0.7376], ["Ti", 0.0658, 0.8016, 0.8803], ["O", 0.1745, 0.2541, 0.735], ["Sn", 0.9287, 0.2566, 0.7795], ["Sn", 0.0051, 0.6981, 0.714], ["O", 0.3248, 0.1728, 0.6364], ["Ti", 0.1353, 0.6789, 0.9358], ["Ti", 0.31, 0.3652, 0.6647], ["O", 0.6873, 0.839, 0.9654], ["O", 0.813, 0.6723, 0.6363], ["O", 0.7473, 0.0228, 0.8587], ["O", 0.3753, 0.9321, 0.7766], ["O", 0.9865, 0.2975, 0.6935], ["O", 0.5652, 0.0773, 0.7369], ["O", 0.996, 0.5293, 0.9639], ["O", 0.5017, 0.7912, 0.7971], ["O", 0.3235, 0.1419, 0.9627], ["Ti", 0.2316, 0.7079, 0.7643], ["O", 0.6931, 0.0784, 0.9133], ["O", 0.7761, 0.8817, 0.912], ["Ti", 0.3641, 0.9973, 0.7291], ["O", 0.32, 0.6769, 0.965], ["O", 0.6904, 0.1816, 0.6844], ["O", 0.6804, 0.3626, 0.9631], ["O", 0.8368, 0.5832, 0.8197], ["O", 0.8191, 0.6599, 0.9654], ["Ti", 0.1325, 0.059, 0.7559], ["O", 0.9501, 0.0082, 0.7345], ["O", 0.9629, 0.6722, 0.92], ["O", 0.1605, 0.9963, 0.7928], ["O", 0.0619, 0.9451, 0.9135], ["O", 0.4884, 0.6967, 0.9151], ["O", 0.2361, 0.2561, 0.842], ["O", 0.325, 0.6699, 0.6374], ["O", 0.2975, 0.5815, 0.7683], ["O", 0.0289, 0.2486, 0.9073], ["O", 0.1657, 0.84, 0.9642], ["Sn", 0.592, 0.8926, 0.9337], ["O", 0.8303, 0.3768, 0.9132], ["Ti", 0.2465, 0.0158, 0.9298], ["Ti", 0.7411, 0.6727, 0.8316], ["Ti", 0.8449, 0.8431, 0.6602], ["O", 0.63, 0.7356, 0.8616], ["O", 0.396, 0.4056, 0.7819], ["O", 0.8147, 0.9714, 0.687], ["O", 0.5055, 0.0017, 0.6357], ["Sn", 0.3239, 0.5205, 0.9384], ["O", 0.9985, 0.8527, 0.6827], ["Sn", 0.0609, 0.0471, 0.8249], ["O", 0.3417, 0.0206, 0.6913], ["O", 0.2409, 0.8542, 0.9109], ["O", 0.035, 0.1399, 0.789]]}, "structure_after_r2scan": {"lattice_angstrom": [[9.228, 5.328, 0.0], [-9.228, 5.328, 0.0], [0.0, 0.0, 45.633]], "sites_fractional": [["Si", 0.9998, 0.497, 0.602], ["Si", 0.168, 0.8337, 0.6004], ["Si", 0.0009, 0.9987, 0.5991], ["Si", 0.1683, 0.3336, 0.5996], ["Si", 0.333, 0.667, 0.6011], ["Si", 0.3335, 0.1667, 0.6005], ["Si", 0.4989, 0.4981, 0.6014], ["Si", 0.6686, 0.8356, 0.6001], ["Si", 0.5014, 0.0004, 0.6008], ["Si", 0.6682, 0.3357, 0.6019], ["Si", 0.8321, 0.6658, 0.6002], ["Si", 0.8342, 0.1669, 0.6006], ["C", 0.1654, 0.6649, 0.5875], ["C", 0.3347, 0.0008, 0.5867], ["C", 0.1667, 0.1657, 0.5863], ["C", 0.3351, 0.501, 0.5869], ["C", 0.5006, 0.8328, 0.5869], ["C", 0.5009, 0.3334, 0.5875], ["C", 0.6647, 0.6657, 0.5873], ["C", 0.8346, 0.0008, 0.5864], ["C", 0.6679, 0.1692, 0.5872], ["C", 0.8341, 0.5002, 0.5874], ["C", 0.999, 0.8311, 0.5863], ["C", 0.0006, 0.3323, 0.5869], ["Si", 0.1662, 0.6662, 0.5459], ["Si", 0.334, 0.0005, 0.5456], ["Si", 0.1666, 0.1664, 0.5452], ["Si", 0.3343, 0.5007, 0.5456], ["Si", 0.5001, 0.8332, 0.5457], ["Si", 0.5005, 0.3333, 0.5458], ["Si", 0.6658, 0.6663, 0.5457], ["Si", 0.8338, 0.0006, 0.5453], ["Si", 0.667, 0.1678, 0.5459], ["Si", 0.8338, 0.5002, 0.5459], ["Si", 0.9998, 0.8326, 0.5453], ["Si", 0.0001, 0.3333, 0.5456], ["C", 0.1667, 0.5, 0.5317], ["C", 0.3333, 0.8333, 0.5317], ["C", 0.1667, 1.0, 0.5317], ["C", 0.3333, 0.3333, 0.5317], ["C", 0.5, 0.6667, 0.5317], ["C", 0.5, 0.1667, 0.5317], ["C", 0.6667, 0.5, 0.5317], ["C", 0.8333, 0.8333, 0.5317], ["C", 0.6667, 1.0, 0.5317], ["C", 0.8333, 0.3333, 0.5317], ["C", 0.0, 0.6667, 0.5317], ["C", 0.0, 0.1667, 0.5317], ["Si", 0.1667, 0.5, 0.4902], ["Si", 0.3333, 0.8333, 0.4902], ["Si", 0.1667, 1.0, 0.4902], ["Si", 0.3333, 0.3333, 0.4902], ["Si", 0.5, 0.6667, 0.4902], ["Si", 0.5, 0.1667, 0.4902], ["Si", 0.6667, 0.5, 0.4902], ["Si", 0.8333, 0.8333, 0.4902], ["Si", 0.6667, 1.0, 0.4902], ["Si", 0.8333, 0.3333, 0.4902], ["Si", 0.0, 0.6667, 0.4902], ["Si", 0.0, 0.1667, 0.4902], ["C", 0.1667, 0.6667, 0.4764], ["C", 0.3333, 0.0, 0.4764], ["C", 0.1667, 0.1667, 0.4764], ["C", 0.3333, 0.5, 0.4764], ["C", 0.5, 0.8333, 0.4764], ["C", 0.5, 0.3333, 0.4764], ["C", 0.6667, 0.6667, 0.4764], ["C", 0.8333, 0.0, 0.4764], ["C", 0.6667, 0.1667, 0.4764], ["C", 0.8333, 0.5, 0.4764], ["C", 0.0, 0.8333, 0.4764], ["C", 0.0, 0.3333, 0.4764], ["Si", 0.1667, 0.6667, 0.435], ["Si", 0.3333, 0.0, 0.435], ["Si", 0.1667, 0.1667, 0.435], ["Si", 0.3333, 0.5, 0.435], ["Si", 0.5, 0.8333, 0.435], ["Si", 0.5, 0.3333, 0.435], ["Si", 0.6667, 0.6667, 0.435], ["Si", 0.8333, 0.0, 0.435], ["Si", 0.6667, 0.1667, 0.435], ["Si", 0.8333, 0.5, 0.435], ["Si", 0.0, 0.8333, 0.435], ["Si", 0.0, 0.3333, 0.435], ["C", 1.0, 0.5, 0.4213], ["C", 0.1667, 0.8333, 0.4213], ["C", 0.0, 0.0, 0.4213], ["C", 0.1667, 0.3333, 0.4213], ["C", 0.3333, 0.6667, 0.4213], ["C", 0.3333, 0.1667, 0.4213], ["C", 0.5, 0.5, 0.4213], ["C", 0.6667, 0.8333, 0.4213], ["C", 0.5, 1.0, 0.4213], ["C", 0.6667, 0.3333, 0.4213], ["C", 0.8333, 0.6667, 0.4213], ["C", 0.8333, 0.1667, 0.4213], ["Si", 1.0, 0.5, 0.3798], ["Si", 0.1667, 0.8333, 0.3798], ["Si", 0.0, 0.0, 0.3798], ["Si", 0.1667, 0.3333, 0.3798], ["Si", 0.3333, 0.6667, 0.3798], ["Si", 0.3333, 0.1667, 0.3798], ["Si", 0.5, 0.5, 0.3798], ["Si", 0.6667, 0.8333, 0.3798], ["Si", 0.5, 1.0, 0.3798], ["Si", 0.6667, 0.3333, 0.3798], ["Si", 0.8333, 0.6667, 0.3798], ["Si", 0.8333, 0.1667, 0.3798], ["C", 0.1667, 0.6667, 0.366], ["C", 0.3333, 0.0, 0.366], ["C", 0.1667, 0.1667, 0.366], ["C", 0.3333, 0.5, 0.366], ["C", 0.5, 0.8333, 0.366], ["C", 0.5, 0.3333, 0.366], ["C", 0.6667, 0.6667, 0.366], ["C", 0.8333, 0.0, 0.366], ["C", 0.6667, 0.1667, 0.366], ["C", 0.8333, 0.5, 0.366], ["C", 0.0, 0.8333, 0.366], ["C", 0.0, 0.3333, 0.366], ["H", 0.1667, 0.6667, 0.3426], ["H", 0.3333, 0.0, 0.3426], ["H", 0.1667, 0.1667, 0.3426], ["H", 0.3333, 0.5, 0.3426], ["H", 0.5, 0.8333, 0.3426], ["H", 0.5, 0.3333, 0.3426], ["H", 0.6667, 0.6667, 0.3426], ["H", 0.8333, 0.0, 0.3426], ["H", 0.6667, 0.1667, 0.3426], ["H", 0.8333, 0.5, 0.3426], ["H", 0.0, 0.8333, 0.3426], ["H", 0.0, 0.3333, 0.3426], ["Si", 0.9977, 0.5032, 0.9996], ["Si", 0.163, 0.8354, 0.9999], ["Si", 0.9969, 0.0004, 0.0001], ["Si", 0.167, 0.3364, 0.999], ["Si", 0.3309, 0.6685, 0.0006], ["Si", 0.3308, 0.1644, 0.9984], ["Si", 0.4955, 0.5006, 0.9984], ["Si", 0.6636, 0.8351, 0.9995], ["Si", 0.4956, 0.9987, 0.9982], ["Si", 0.6673, 0.3361, 0.9991], ["Si", 0.8296, 0.6649, 0.0005], ["Si", 0.8346, 0.1682, 0.9989], ["C", 0.1641, 0.6683, 0.0138], ["C", 0.331, 0.999, 0.0136], ["C", 0.165, 0.1672, 0.0131], ["C", 0.3309, 0.5016, 0.0141], ["C", 0.4968, 0.8343, 0.0138], ["C", 0.4972, 0.3326, 0.0124], ["C", 0.663, 0.6661, 0.0132], ["C", 0.8304, 0.0004, 0.0139], ["C", 0.6637, 0.1653, 0.0122], ["C", 0.8309, 0.4996, 0.0144], ["C", 0.9962, 0.8323, 0.0142], ["C", 0.9985, 0.3352, 0.0133], ["Si", 0.1666, 0.6673, 0.055], ["Si", 0.3336, 0.0002, 0.0548], ["Si", 0.1671, 0.1674, 0.0545], ["Si", 0.3335, 0.5007, 0.0549], ["Si", 0.4999, 0.8342, 0.0549], ["Si", 0.4998, 0.3336, 0.0542], ["Si", 0.6662, 0.6667, 0.0546], ["Si", 0.8333, 0.0006, 0.0549], ["Si", 0.6662, 0.1664, 0.0542], ["Si", 0.8333, 0.5002, 0.0552], ["Si", 0.9997, 0.8334, 0.0551], ["Si", 0.0003, 0.3341, 0.0546], ["C", 0.1667, 0.5, 0.0689], ["C", 0.3333, 0.8333, 0.0689], ["C", 0.1667, 1.0, 0.0689], ["C", 0.3333, 0.3333, 0.0689], ["C", 0.5, 0.6667, 0.0689], ["C", 0.5, 0.1667, 0.0689], ["C", 0.6667, 0.5, 0.0689], ["C", 0.8333, 0.8333, 0.0689], ["C", 0.6667, 1.0, 0.0689], ["C", 0.8333, 0.3333, 0.0689], ["C", 0.0, 0.6667, 0.0689], ["C", 0.0, 0.1667, 0.0689], ["Si", 0.1667, 0.5, 0.1104], ["Si", 0.3333, 0.8333, 0.1104], ["Si", 0.1667, 1.0, 0.1104], ["Si", 0.3333, 0.3333, 0.1104], ["Si", 0.5, 0.6667, 0.1104], ["Si", 0.5, 0.1667, 0.1104], ["Si", 0.6667, 0.5, 0.1104], ["Si", 0.8333, 0.8333, 0.1104], ["Si", 0.6667, 1.0, 0.1104], ["Si", 0.8333, 0.3333, 0.1104], ["Si", 0.0, 0.6667, 0.1104], ["Si", 0.0, 0.1667, 0.1104], ["C", 0.1667, 0.6667, 0.1242], ["C", 0.3333, 0.0, 0.1242], ["C", 0.1667, 0.1667, 0.1242], ["C", 0.3333, 0.5, 0.1242], ["C", 0.5, 0.8333, 0.1242], ["C", 0.5, 0.3333, 0.1242], ["C", 0.6667, 0.6667, 0.1242], ["C", 0.8333, 0.0, 0.1242], ["C", 0.6667, 0.1667, 0.1242], ["C", 0.8333, 0.5, 0.1242], ["C", 0.0, 0.8333, 0.1242], ["C", 0.0, 0.3333, 0.1242], ["Si", 0.1667, 0.6667, 0.1655], ["Si", 0.3333, 0.0, 0.1655], ["Si", 0.1667, 0.1667, 0.1655], ["Si", 0.3333, 0.5, 0.1655], ["Si", 0.5, 0.8333, 0.1655], ["Si", 0.5, 0.3333, 0.1655], ["Si", 0.6667, 0.6667, 0.1655], ["Si", 0.8333, 0.0, 0.1655], ["Si", 0.6667, 0.1667, 0.1655], ["Si", 0.8333, 0.5, 0.1655], ["Si", 0.0, 0.8333, 0.1655], ["Si", 0.0, 0.3333, 0.1655], ["C", 1.0, 0.5, 0.1792], ["C", 0.1667, 0.8333, 0.1792], ["C", 0.0, 0.0, 0.1792], ["C", 0.1667, 0.3333, 0.1792], ["C", 0.3333, 0.6667, 0.1792], ["C", 0.3333, 0.1667, 0.1792], ["C", 0.5, 0.5, 0.1792], ["C", 0.6667, 0.8333, 0.1792], ["C", 0.5, 1.0, 0.1792], ["C", 0.6667, 0.3333, 0.1792], ["C", 0.8333, 0.6667, 0.1792], ["C", 0.8333, 0.1667, 0.1792], ["Si", 1.0, 0.5, 0.2207], ["Si", 0.1667, 0.8333, 0.2207], ["Si", 0.0, 0.0, 0.2207], ["Si", 0.1667, 0.3333, 0.2207], ["Si", 0.3333, 0.6667, 0.2207], ["Si", 0.3333, 0.1667, 0.2207], ["Si", 0.5, 0.5, 0.2207], ["Si", 0.6667, 0.8333, 0.2207], ["Si", 0.5, 1.0, 0.2207], ["Si", 0.6667, 0.3333, 0.2207], ["Si", 0.8333, 0.6667, 0.2207], ["Si", 0.8333, 0.1667, 0.2207], ["C", 0.1667, 0.6667, 0.2345], ["C", 0.3333, 0.0, 0.2345], ["C", 0.1667, 0.1667, 0.2345], ["C", 0.3333, 0.5, 0.2345], ["C", 0.5, 0.8333, 0.2345], ["C", 0.5, 0.3333, 0.2345], ["C", 0.6667, 0.6667, 0.2345], ["C", 0.8333, 0.0, 0.2345], ["C", 0.6667, 0.1667, 0.2345], ["C", 0.8333, 0.5, 0.2345], ["C", 0.0, 0.8333, 0.2345], ["C", 0.0, 0.3333, 0.2345], ["H", 0.1667, 0.6667, 0.258], ["H", 0.3333, 0.0, 0.258], ["H", 0.1667, 0.1667, 0.258], ["H", 0.3333, 0.5, 0.258], ["H", 0.5, 0.8333, 0.258], ["H", 0.5, 0.3333, 0.258], ["H", 0.6667, 0.6667, 0.258], ["H", 0.8333, 0.0, 0.258], ["H", 0.6667, 0.1667, 0.258], ["H", 0.8333, 0.5, 0.258], ["H", 0.0, 0.8333, 0.258], ["H", 0.0, 0.3333, 0.258], ["O", 0.6426, 0.85, 0.7439], ["Ti", 0.8114, 0.8618, 0.8751], ["O", 0.3437, 0.3845, 0.9025], ["O", 0.3079, 0.4922, 0.6858], ["Ti", 0.5497, 0.5075, 0.8899], ["O", 0.3564, 0.1376, 0.9034], ["O", 0.4807, 0.4985, 0.9634], ["Sn", 0.1899, 0.9969, 0.6614], ["O", 0.691, 0.8524, 0.6363], ["O", 0.0001, 0.9824, 0.6353], ["O", 0.8612, 0.8295, 0.8209], ["O", 0.4952, 0.8209, 0.6844], ["Sn", 0.3154, 0.941, 0.8181], ["O", 0.1741, 0.5318, 0.9181], ["Ti", 0.8092, 0.4672, 0.9348], ["O", 0.8531, 0.6882, 0.7365], ["O", 0.4606, 0.1526, 0.8149], ["Sn", 0.1878, 0.171, 0.8904], ["O", 0.1652, 0.7138, 0.8034], ["O", 0.9935, 0.4814, 0.6373], ["O", 0.0022, 0.0205, 0.867], ["O", 0.8462, 0.1722, 0.9638], ["Ti", 0.5603, 0.9512, 0.7581], ["Ti", 0.8604, 0.1789, 0.9239], ["O", 0.6849, 0.5003, 0.9123], ["O", 0.8994, 0.7271, 0.8682], ["O", 0.9926, 0.3534, 0.8171], ["Sn", 0.7715, 0.8049, 0.7232], ["O", 0.6791, 0.3513, 0.6385], ["O", 0.4718, 0.3667, 0.6916], ["O", 0.1615, 0.6808, 0.6882], ["Sn", 0.0226, 0.5444, 0.8259], ["O", 0.7033, 0.0557, 0.7917], ["O", 0.344, 0.1544, 0.7444], ["O", 0.1687, 0.9174, 0.8488], ["O", 0.8361, 0.4968, 0.6879], ["Ti", 0.4747, 0.5793, 0.7814], ["O", 0.0976, 0.6315, 0.8644], ["O", 0.4318, 0.8956, 0.8453], ["O", 0.1706, 0.1661, 0.6809], ["O", 0.1703, 0.8406, 0.6355], ["Sn", 0.9541, 0.8292, 0.9396], ["O", 0.9906, 0.9918, 0.965], ["O", 0.5831, 0.5253, 0.8105], ["O", 0.1546, 0.9028, 0.7362], ["O", 0.0707, 0.604, 0.7457], ["O", 0.5289, 0.3896, 0.8612], ["Sn", 0.4314, 0.3141, 0.8219], ["Sn", 0.3893, 0.356, 0.7347], ["O", 0.3626, 0.8236, 0.7346], ["Sn", 0.6015, 0.9167, 0.8259], ["O", 0.8293, 0.1631, 0.6366], ["Sn", 0.8612, 0.3365, 0.6665], ["Ti", 0.0241, 0.1551, 0.7049], ["O", 0.1858, 0.34, 0.635], ["O", 0.4949, 0.4828, 0.6383], ["O", 0.1734, 0.346, 0.9639], ["O", 0.7039, 0.6863, 0.6846], ["Ti", 0.3183, 0.6728, 0.6762], ["O", 0.4772, 0.985, 0.9617], ["Sn", 0.6482, 0.9943, 0.6639], ["Sn", 0.66, 0.4903, 0.6677], ["O", 0.5347, 0.5584, 0.7439], ["Ti", 0.0761, 0.7747, 0.8791], ["O", 0.1686, 0.2445, 0.7354], ["Sn", 0.9208, 0.2178, 0.7826], ["Sn", 0.0064, 0.6839, 0.7126], ["O", 0.3254, 0.1719, 0.6364], ["Ti", 0.155, 0.6616, 0.9364], ["Ti", 0.313, 0.3583, 0.6634], ["O", 0.6546, 0.8384, 0.9646], ["O", 0.8131, 0.6669, 0.6365], ["O", 0.734, 0.9632, 0.858], ["O", 0.405, 0.8939, 0.7844], ["O", 0.9898, 0.2905, 0.6927], ["O", 0.5606, 0.0896, 0.7378], ["O", 0.9981, 0.5224, 0.964], ["O", 0.558, 0.7497, 0.8014], ["O", 0.3265, 0.1421, 0.9631], ["Ti", 0.2392, 0.6995, 0.765], ["O", 0.6842, 0.0259, 0.9145], ["O", 0.8151, 0.8477, 0.9133], ["Ti", 0.3628, 0.9989, 0.7252], ["O", 0.3248, 0.6719, 0.9641], ["O", 0.694, 0.1715, 0.6853], ["O", 0.6858, 0.3513, 0.9638], ["O", 0.8366, 0.5341, 0.8228], ["O", 0.8302, 0.657, 0.9645], ["Ti", 0.1375, 0.0483, 0.7559], ["O", 0.9602, 0.999, 0.7347], ["O", 0.9915, 0.6661, 0.9187], ["O", 0.1738, 0.9862, 0.7928], ["O", 0.1197, 0.9463, 0.9122], ["O", 0.482, 0.6677, 0.9149], ["O", 0.2367, 0.2127, 0.8443], ["O", 0.3301, 0.6634, 0.6364], ["O", 0.3031, 0.575, 0.772], ["O", 0.0299, 0.1951, 0.9101], ["O", 0.1533, 0.836, 0.9637], ["Sn", 0.5272, 0.8542, 0.9344], ["O", 0.8422, 0.3407, 0.9156], ["Ti", 0.3139, 0.0161, 0.9329], ["Ti", 0.7562, 0.6433, 0.8319], ["Ti", 0.8462, 0.8373, 0.6596], ["O", 0.6475, 0.6713, 0.8641], ["O", 0.3632, 0.3632, 0.7834], ["O", 0.8259, 0.9695, 0.6867], ["O", 0.5064, 0.9976, 0.6358], ["Sn", 0.3241, 0.4927, 0.9373], ["O", 0.0014, 0.8448, 0.6827], ["Sn", 0.0631, 0.0171, 0.8259], ["O", 0.3454, 0.0154, 0.6875], ["O", 0.305, 0.8388, 0.9176], ["O", 0.028, 0.1089, 0.7903]]}, "definitions": "The barrier for holes is the channel's valence edge less the insulator's, and that for electrons is the insulator's conduction edge less the channel's. By our own rule, the glass's valence edge passes over one filled level for every 20 anions, which in oxides usually puts it 0.2 to 0.7 eV under the highest, and with nitrogen can put it further. Its conduction edge passes over up to as many empty levels that are spread over fewer than ten atoms.", "run_times": ["r²SCAN and HSE06 on the channel's crystal (8 atoms): 8 s on 16 vCPUs (Intel Xeon).", "melt, quench and vibrations of the glass with PET-MAD, 6 runs (108 atoms): 1,410 to 3,450 s each on 4 vCPUs (AMD EPYC).", "r²SCAN relaxation of the glass in the DFT code, 6 runs (108 atoms): 297 to 1,171 s each on 16 vCPUs (Intel Xeon).", "levels of the glass in the DFT code, once with HSE06 and twice with dielectric-dependent PBE0, 6 runs (108 atoms): 498 to 1,029 s each on 16 vCPUs (Intel Xeon).", "melt and quench of the insulator on the channel with PET-MAD, 10 runs (282 atoms): 1,013 to 1,596 s each on 16 vCPUs (AMD EPYC, Intel Xeon).", "r²SCAN relaxation of the stack in the DFT code, 10 runs (378 atoms): 293 to 810 s each on 16 vCPUs (Intel Xeon)."]}